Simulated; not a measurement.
{"formula": "BaSnH2Cl8", "space_group": "P-1", "property": "relaxed structure and formation energy", "method": {"name": "r²SCAN+rVV10", "program": "dft", "known_error": "On molecular and organic crystals with hydrogen in our tests, none with a Hubbard U, it put 14 formation energies 0.1 eV per atom below their measured enthalpies, and made volumes 5% too small, on average. Its competing phases and elements may have used any of our builds. Put on one zero, their energies agreed within 0.13 meV per atom in nine of ten, but about one magnetic run in fifty ended in another state."}, "notes": ["The values with spin–orbit coupling rest on a further run, with no atom moved. All the others leave it out.", "The hull is built from a list of measured and predicted phases of these elements, in the same method. Most of those were relaxed by a learned potential and then loosely by DFT, which in a few left the potential's cell as it was.", "A label such as Cl1 counts that element's sites, in the structure's order.", "The formation energy is relative to bcc Ba, grey Sn, H₂ molecules and Cl₂ molecules.", "Our list of phases has no other structure of this formula, so none was compared.", "The gap of a halide in r²SCAN+rVV10 is typically 25 to 35% too narrow, by our tests."], "values": {"formation_energy_eV_per_atom": -1.435, "energy_above_hull_meV_per_atom": 53, "cohesive_energy_eV_per_atom": 3.17, "band_gap_eV": 3.11, "gap_is_direct": false, "least_direct_gap_eV": 3.26, "density_g_per_cm3": 2.92, "volume_Å3_per_atom": 25.69, "magnetic_order": "none", "formation_energy_with_spin_orbit_eV_per_atom": -1.433, "band_gap_with_spin_orbit_eV": 3.11, "least_direct_gap_with_spin_orbit_eV": 3.25, "dimensions_of_bonding": 1, "is_polar": false, "nearest_neighbours_Å": {"H–Cl": 1.34, "Sn–Cl": 2.41, "Ba–Cl": 3.05}, "neighbours": {"Ba": "8 Cl (6 at 3.05 to 3.23 and 2 at 3.83 Å) [2 more Cl at 4.21 Å]", "Sn": "6 Cl (2 at 2.41, 2 at 2.44 and 2 at 2.50 Å) [SnCl₆ octahedron]", "H": "1 Cl at 1.34 Å, facing 1 Cl at 2.00 Å (Cl–H···Cl 176°)", "Cl1": "1 Sn at 2.44 Å and 1 Ba at 3.05 Å", "Cl2": "1 H at 2.00 Å (bonded to another atom) and 1 Sn at 2.41 Å", "Cl3": "1 Sn at 2.50 Å and 2 Ba at 3.14 and 3.83 Å", "Cl4": "1 H at 1.34 Å and 1 Ba at 3.23 Å"}, "lowest_mixture_of_other_formulas": [{"formula": "BaSnCl6", "space_group": "C2/c", "share_of_atoms": 0.667, "formation_energy_eV_per_atom": -1.916, "structure_is_from": "our own calculations"}, {"formula": "HCl", "space_group": "Cmc2_1", "share_of_atoms": 0.333, "formation_energy_eV_per_atom": -0.632, "structure_is_from": "the Materials Project"}], "energy_above_that_mixture_meV_per_atom": 53}, "structure": {"cell": {"a": 6.083, "b": 6.598, "c": 8.601, "alpha": 82.53, "beta": 66.31, "gamma": 77.48}, "sites": [["Ba", "1a", 0, 0, 0], ["Sn", "1b", 0, 0, 0.5], ["H", "2i", 0.2817, 0.588, 0.7296], ["Cl", "2i", 0.2268, 0.1398, 0.6267], ["Cl", "2i", 0.224, 0.6531, 0.5142], ["Cl", "2i", 0.304, 0.0602, 0.2063], ["Cl", "2i", 0.3036, 0.5434, 0.8797]], "relaxed_in": "r²SCAN+rVV10", "before_relaxation": {"source": "a calculated one from the Alexandria database", "space_group": "P-1", "cell": {"a": 6.852, "b": 7.345, "c": 8.612, "alpha": 79.92, "beta": 66.64, "gamma": 75.45}, "sites": [["Ba", "1a", 0, 0, 0], ["Sn", "1b", 0, 0, 0.5], ["H", "2i", 0.2615, 0.6334, 0.7288], ["Cl", "2i", 0.2069, 0.1312, 0.6189], ["Cl", "2i", 0.231, 0.6852, 0.5065], ["Cl", "2i", 0.2563, 0.073, 0.2051], ["Cl", "2i", 0.2801, 0.5947, 0.8823]]}}, "notes_on_the_results": {"notes": ["DFT reaches this structure both by itself and after a learned potential has taken the relaxation's first steps. No distortion of lower symmetry was looked for, except any that an order of spins or orbitals brings, so the crystal may be unstable against one.", "Through its 8 Cl, Ba shares edges with 2 Ba and 2 Sn, and corners with 2 Sn. Through its 6 Cl, Sn shares edges with 2 Ba, and corners with 2 Ba.", "The strongest bonds, judged by their lengths, form chains, and the shortest contact between those is H–Cl at 3.11 Å. Between atoms other than H it is Cl–Cl at 3.40 Å.", "No moments survive from a start with parallel spins.", "The band gap is indirect, from the zone-boundary point k = (0.5, 0, 0.5) to Γ. The least direct gap lies at Γ. Here k is in the reciprocal axes of the conventional cell."]}, "run_times": {"relaxation_and_ground_state": ["The learned potential PET-MAD, first guess at the structure, which DFT may not use (12 atoms): 10 s on 4 vCPUs (AMD EPYC).", "r²SCAN+rVV10 single point, 2 runs (12 atoms, 36 k-points, spin-polarised): 11 to 14 s each on 16 vCPUs (Intel Xeon).", "r²SCAN+rVV10 single point (12 atoms, 18 k-points): 10 s on 4 vCPUs (Intel Xeon).", "r²SCAN+rVV10 relaxation, 4 runs (12 atoms): from 8 s (24 k-points, 5 steps) to 24 s (144 k-points, 2 steps) on 16 vCPUs (Intel Xeon), summing to 67 s.", "r²SCAN+rVV10 single point with band energies, 3 runs (12 atoms, 40 k-points): from 8 s (bands at 15 k-points) to 13 s (bands at 144 k-points) on 16 vCPUs (Intel Xeon), summing to 30 s.", "r²SCAN+rVV10+SOC single point with band energies (12 atoms, 18 k-points, bands at 14 k-points): 12 s on 16 vCPUs (Intel Xeon).", "Together these used 37 vCPU-minutes."]}}